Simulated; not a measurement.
{"formula": "HoPaN2Se", "space_group": "I4mm", "property": "orbital make-up of the electronic states", "method": {"name": "r²SCAN, with Löwdin's projections of the states", "program": "our DFT code", "known_error": "In our tests on 61 crystals, our DFT code and VASP agreed within 0.05 eV on a centre and 1 point on a share nine times in ten, but another choice of orbitals often changes a share by 10 to 60% of itself, and typically moves a centre by 0.1 eV, or by 0.3 for an early metal's d and 0.7 for a metal's p."}, "notes": ["Our DFT code projects the states on free atoms' orbitals, made orthogonal by Löwdin's method, and our own script averages over energy, so counts and shares are approximate.", "A shell's centre is the mean energy of the middle 80% of its filled states, over all its element's atoms, and its marks are the means around their 10% and 90% points. Its count includes its share of the bonds, so a formally empty shell has one too.", "What a shell has below the lowest energy that is counted, as in the 2s bands of N, O and F, is left out, so its count can be short.", "Energies are from the valence-band top, and states are counted down to −12 eV. A shell may have gaps between its marks, so its centre is a mean and needn't be a level. Weight in a distant band can pull a mark far out, and the centre too.", "In reality the 5f states of Pa are much changed by spin–orbit coupling and by correlation, which are left out, so their figures are only a rough guide.", "The shares of the highest filled and the lowest empty state are means over any states that are degenerate with them. Those within 0.3 eV can differ, since a flatter band nearby can outweigh that state.", "The rest of the states lies in shells that aren't named, such as most elements' outer s, or in no orbital, as between the atoms. Most metals' empty p shells aren't projected on, so their neighbours' counts and shares take in part of that weight.", "The d shells of Ho and Pa are wide enough to take in part of the neighbours' states, so their weight in the filled states can be too high.", "These states are calculated without spin–orbit coupling, which would split Se 4p.", "The remaining notes are on the crystal's structure and ground state.", "Few compounds of Pa have been made, so a missing competing phase is likelier than usual.", "Ho is calculated as trivalent, with its 4f electrons held in the core, so their moment and levels are left out. Its PAW file is pslibrary's, regenerated with an added f projector that was set by agreement with VASP.", "The gap in r²SCAN is typically 20 to 30% too narrow, by our tests.", "With spin–orbit coupling a gap in r²SCAN is usually too narrow, so it needn't be nearer the real one than the gap without.", "The ground state's values with spin–orbit coupling are our DFT code's without it, plus the changes that VASP finds in r²SCAN, since our DFT code can't add it with our PAW files that hold 4f electrons in the core."], "caution": "The crystal's structure or ground state is in some doubt; see the notes after the results.", "values": {"filled_shells": {"Ho 5d": {"electrons_per_atom": 1.6, "centre_eV": -2.63, "lower_mark_eV": -8.1, "upper_mark_eV": -1.0}, "Pa 6d": {"electrons_per_atom": 2.2, "centre_eV": -3.49, "lower_mark_eV": -9.7, "upper_mark_eV": -1.5}, "Pa 5f": {"electrons_per_atom": 1.6, "centre_eV": -1.64, "lower_mark_eV": -3.7, "upper_mark_eV": -0.6}, "N 2p": {"electrons_per_atom": 3.8, "centre_eV": -2.29, "lower_mark_eV": -3.8, "upper_mark_eV": -0.8}, "Se 4p": {"electrons_per_atom": 4.7, "centre_eV": -1.71, "lower_mark_eV": -3.4, "upper_mark_eV": -0.5}}, "shares_within_0.3_eV_of_the_valence_band_top_percent": {"Se 4p": 47, "N 2p": 34, "Pa 5f": 11, "Ho 5d": 5, "Pa 6d": 1, "the rest": 2}, "shares_within_0.3_eV_of_the_conduction_band_bottom_percent": {"Pa 5f": 82, "Pa 6d": 8, "Ho 5d": 5, "Se 4p": 1, "N 2p": 1, "the rest": 3}, "shares_of_the_highest_filled_state_percent": {"Se 4p": 58, "N 2p": 24, "Pa 5f": 15, "Ho 5d": 1, "the rest": 2}, "shares_of_the_lowest_empty_state_percent": {"Pa 5f": 79, "Pa 6d": 12, "Ho 5d": 7, "the rest": 2}}, "structure": {"cell": {"a": 3.878, "c": 12.096}, "sites": [["Ho", "2a", 0, 0, 0], ["Pa", "2a", 0, 0, 0.3206], ["N", "4b", 0, 0.5, 0.4016], ["Se", "2a", 0, 0, 0.6571]], "relaxed_in": "r²SCAN", "starting_structure": "a calculated one from the Alexandria database"}, "ground_state": {"method": "r²SCAN", "program": "our DFT code", "energy_above_hull_meV_per_atom": 0, "magnetic_order_without_4f_moments": "none"}, "notes_on_the_results": {"notes": ["The remaining notes are on the crystal's structure and ground state.", "The ground state's band edges weren't searched for again with spin–orbit coupling, so its gap with that may be too wide."]}, "run_times": {"this_property": ["Our DFT code, r²SCAN single point with density of states (5 atoms, 7×7×7 k-mesh, 15×15×15 k-mesh for the density of states): 68 s on 4 vCPUs (Intel Xeon)."]}}